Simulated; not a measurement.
{"formula": "ScAu", "space_group": "Pm-3m", "property": "relaxed structure and ground state", "method": {"name": "BEEF-vdW", "program": "VASP 6.6.1", "in_general": "The crystal is relaxed with density functional theory in VASP, a plane-wave PAW code, using BEEF-vdW, a nonlocal van der Waals functional that was trained on molecules, solids and surfaces, with spin. DFT starts from a learned potential's guess (PET-MAD or PET-OMat) where that lies near the starting structure, and from the starting structure too where the guess goes far. A few collinear magnetic orders are tried wherever a moment survives, and the relaxation keeps the starting symmetry unless such an order lowers it. All this is at 0 K, for perfectly ordered crystals, without zero-point energy, spin–orbit coupling or a Hubbard U. VASP gives the energies, forces and stresses, and our own optimiser moves the atoms and the cell, with the stress corrected for the finite cutoff."}, "values": {"volume_Å3_per_atom": 20.08, "density_g_per_cm3": 10.0, "formation_energy_eV_per_atom": -0.755, "band_gap_eV": 0.0, "magnetic_order": "none"}, "structure": {"cell": {"a": 3.425}, "sites": [["Sc", "1a", 0, 0, 0], ["Au", "1b", 0.5, 0.5, 0.5]], "relaxed_in": "BEEF-vdW", "starting_structure": "a measured one from the Crystallography Open Database", "before_relaxation": {"space_group": "Pm-3m", "cell": {"a": 3.37}, "sites": [["Sc", "1a", 0, 0, 0], ["Au", "1b", 0.5, 0.5, 0.5]]}}, "measured": ["Measured at an unlisted temperature: a = 3.370 Å (Transactions of the Metallurgical Society of AIME 224, 1082, 1962; COD 1510291). The relaxed volume is 5.0% larger."], "notes_on_the_results": {"notes": ["Relaxed ScAu: space group Pm-3m, 2 atoms in the primitive cell, 20.08 Å³ per atom, 10.00 g/cm³", "Neighbours: Sc has 8 Au at 2.97 Å and 6 Sc at 3.42 Å. Au has 8 Sc at 2.97 Å and 6 Au at 3.42 Å.", "Formation energy: −0.755 eV per atom, from hcp Sc (space group P6_3/mmc, ferromagnetic in BEEF-vdW, unlike the real metal) and fcc Au (space group Fm-3m).", "Magnetism: no moments. No lower state came from starting with parallel spins.", "Band gap (BEEF-vdW): none, so it is a metal. The density of states at the Fermi level, averaged over about 0.1 eV, is 0.78 per eV per atom."]}, "run_times": {"this_calculation": ["VASP, BEEF-vdW single point, 3 runs (2 atoms, light settings): from 15 s (11×11×11 k-mesh) to 23 s (108 k-points, spin-polarised) on 16 vCPUs (AMD EPYC), summing to 58 s.", "The learned potential PET-OMat, finite-difference Hessian to precondition DFT's relaxation, 2 runs (2 atoms): 8 to 11 s each on 4 vCPUs (AMD EPYC).", "VASP, BEEF-vdW relaxation, 2 runs (2 atoms, 3 steps): 30 s (1,024 k-points) and 46 s (2,916 k-points) on 16 vCPUs (Intel Xeon).", "VASP, BEEF-vdW single point with band energies (2 atoms, 1,024 k-points, bands at 118 k-points): 26 s on 16 vCPUs (Intel Xeon).", "Together these used 44 vCPU-minutes."]}}